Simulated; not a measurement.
{"formula": "LiCa2C3H", "space_group": "P4/mbm", "property": "point defect", "of": {"defect": "P on C's site", "site": ["C", "4g", 0.3624, 0.8624, 0]}, "method": {"name": "r²SCAN supercell at one k-point, searched from several starting structures in PBEsol, corrected for its size, and set against HSE06's band edges", "program": "VASP 6.6.1, with our DFT code for the band edges and the permittivity, and pydefect 0.10.1 for the correction"}, "notes": ["H₂ is taken as no richer than at 1000 K and 1 bar, and all else is at 0 K.", "Only the nearest neighbours are listed, so longer bonds may be left out.", "The remaining notes are on the crystal's structure and ground state.", "The gap in r²SCAN is typically 20 to 30% too narrow, by our tests."], "structure": {"cell": {"a": 6.792, "c": 3.75}, "sites": [["Li", "2a", 0, 0, 0], ["Ca", "4h", 0.1815, 0.6815, 0.5], ["C", "2d", 0, 0.5, 0], ["C", "4g", 0.3624, 0.8624, 0], ["H", "2b", 0, 0, 0.5]], "relaxed_in": "r²SCAN", "starting_structure": "a measured one from the Crystallography Open Database"}, "values": {"host_band_gap_eV": 2.0, "stable_charges": [1, -1], "transition_levels": [{"charges": "+1/-1", "above_valence_band_eV": 0.79, "below_conduction_band_eV": 1.21}], "formation_energy_with_fermi_level_at_valence_band_top_eV": {"+1": 1.58, "-1": 3.16}, "formation_energy_with_fermi_level_in_mid_gap_eV": 2.16, "growth_for_these_energies": {"favours_the_defect": "most", "chemical_potentials_from_elements_at_0_K_eV": {"P": -2.48, "C": -0.04}, "in_equilibrium_with": ["H₂ gas at 1000 K and 1 bar", "solid Ca₂C₆P from our own calculations", "solid LiCaP from the Materials Project", "solid LiCa₃P₂H (structure by analogy)"]}}, "ground_state": {"method": "r²SCAN", "program": "our DFT code", "energy_above_hull_meV_per_atom": 0, "magnetic_order": "none"}, "notes_on_the_results": {"notes": ["Charges from +1 to −1 were calculated, in a supercell of 56 atoms whose images lie 9.6 Å apart. There, at one mean-value k-point, away from Γ, VASP relaxed 14 defect structures with PBEsol, and then, with r²SCAN, the best at each charge that the defect held. A relaxation stops, often at its first step in the second functional, once it is predicted to gain under 4 meV more in the first or 8 meV in the second, and that gain is counted. One that runs out of steps may have up to 50 meV left. The size correction (after Kumagai and Oba) uses a static permittivity of 13 to 45 by axis. Of two sites it is on the one that is lowest at a charge of +1, by 3.49 eV in PBEsol. Its other charges were started only there, and on another site its levels may differ.", "Aligned by the mean electrostatic potential, HSE06's valence-band top lies 0.23 eV below r²SCAN's, and its conduction-band bottom 0.19 eV above r²SCAN's, whose gap is 1.57 eV with the supercell's settings. Unless it is said below, a deep level stays put while those edges move, so its depth changes by that edge's shift.", "The level (+1/−1) takes more than one electron at once (negative U), and there the charge 0 lies 0.40 eV higher with its hole self-trapped (and its self-interaction taken out).", "At a charge of +1, it has 1 C at 1.68 Å, where C had 1 C at 1.32 Å. At a charge of −1, it has 2 Li at 2.52 to 2.57 Å, 6 Ca at 2.67 to 2.86 Å and 1 C at 2.93 Å, where C had 1 C at 1.32 Å, 6 Ca at 2.56 to 2.88 Å and 2 Li at 2.63 Å, and one C atom has moved 1.6 Å away from the defect's site.", "The following capture's numbers are only for information, and aren't settled, since one of its two states is never stable. At a charge of 0 the defect can capture an electron from the conduction-band bottom, which frees 1.61 eV. The atoms then move, by 1.7 amu^½ Å in mass-weighted distance, and give 0.59 eV to phonons, so the emission peaks at 1.01 eV. Of that relaxation, 0.26 eV is the correction for the cell's size, mostly for the ions' polarisation beyond it. The motion and its forces are only those within the cell. By the forces that set off that motion, the phonons' mean energy is 48 meV, and so the Huang–Rhys factor is 12. That makes the band 0.40 eV wide at half its height in the cold, and 0.47 eV at 300 K. The two states' parabolas cross 0.43 eV up, which is the classical barrier to capture without light. Any error in HSE06's gap passes into these energies. This capture is at the level (0/−1), 0.39 eV above the valence-band top and 1.61 eV below the conduction-band bottom. That isn't among the levels above, since the state at a charge of 0 misses being stable by 0.40 eV where it comes nearest. In that state the hole traps itself. 51% of its orbital is on one P, with 16% in all on two C nearby. The P's 2 bonds to Li, of 2.52 to 2.57 Å, lengthen by between 0.08 and 0.12 Å, and its 6 bonds to Ca, of 2.67 to 2.86 Å, lengthen by between 0.01 and 0.04 Å.", "With the Fermi level at the valence-band top, the formation energy is 2.77 eV at a charge of 0. By these runs that charge is never stable."], "on_the_method": {"known_error": "Twenty donors' levels were 0.15 eV from measured ones on average, but the seven deeper than 0.1 eV were 0.4 off and the worst 1.4; formation energies were 0.5 eV off for Schottky and Frenkel pairs, nearly all in halides, and a like calculation of neutral oxygen vacancies was 0.8 eV off."}}, "run_times": {"this_property": ["Our DFT code, r²SCAN single point (14 atoms, 48 k-points): 9 s on 4 vCPUs (Intel Xeon).", "Our DFT code, HSE06 single point with band energies (14 atoms, 54 k-points, bands at 4 k-points): 40 s on 16 vCPUs (Intel Xeon).", "Our DFT code, r²SCAN single point with band energies (14 atoms, 108 k-points, bands at 4 k-points): 13 s on 4 vCPUs (Intel Xeon).", "Our DFT code, r²SCAN DFPT Γ-point phonons, permittivity and Born charges with their ground state (14 atoms, 80 k-points, further k-points of its own for the field's response): 19 s on 16 vCPUs (AMD EPYC).", "Our DFT code, r²SCAN DFPT Γ-point phonons with their ground state (14 atoms, 350 k-points): 35 s on 16 vCPUs (AMD EPYC).", "pydefect, finite-size charge corrections, 27 runs: 2 to 3 s each on 4 vCPUs, summing to 66 s.", "Its runs, timed or not, include those on the perfect crystal, and any on an element, but not those behind its hull of competing phases."]}}